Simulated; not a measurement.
{"material": "amorphous Pr₀.₉Sr₀.₁O₁.₄₅ on GaN", "family": "amorphous insulators on GaN and silicon carbide", "design": {"channel": "GaN", "host": "Pr", "guest": "Sr", "share": 0.1, "nitrogen": 0}, "what": "one periodic stack of partly crystallised Pr₀.₉Sr₀.₁O₁.₄₅ and GaN(0001), with two interfaces", "formula": "Ga120Pr36Sr4H18N120O67", "method": "Quenched from the melt with the learned potential PET-MAD, and partly relaxed in r²SCAN (our DFT code) with the channel's inner planes held. The barriers use this stack's line-up, HSE06 edges for the channel, and dielectric-dependent PBE0 edges for the vibrating glass. The channel is two mirrored halves, whose backs are capped with hydrogen and face each other across a gap.", "check_against_measurements": {"summary": "Barriers for holes were compared with 18 photoemission values from three groups, mostly of simple oxides on GaN. A change of insulator within one group's values was 0.63 eV off, against 1.03 eV for predicting no change, but among the metal oxides alone it was hardly better than predicting no change. Barriers for electrons failed the same check (1.6 eV off, no better than no change), and oxynitrides, the interface's own dipole and the other properties are unchecked.", "properties": {"barrier for holes": {"bar": "missed, with an error in a change of 0.63 eV, where 0.5 was allowed and predicting no change gives 1.03", "least_change_taken_as_resolved": "0.65 eV"}}, "failed": {"barrier for electrons": "an error in a change of 1.63 eV, against a bar of 0.50 and 1.60 for predicting no change"}}, "known_limit": "Against 12 measured cases on GaN and SiC, ten of this method's conduction edges were within about 0.8 eV, as often high as low. MgO's was about 3 eV too low, and that of an oxide of Al and Ti 1.5 eV too high. So a change in the barrier for electrons between insulators was no better than predicting none. Where our DFT code holds a lanthanide's 4f shell in the core, it uses pslibrary's PAW files with an added f projector. That projector was set by agreement with VASP, so a repeat in VASP isn't wholly independent.", "caveats": ["The learned potential treated Pr as La. DFT has Pr with its 4f shell in the core, so the edges leave out any 4f levels.", "By our own rule, a cell is partly crystallised if its cations' strongest Bragg peak is over half a perfect crystal's. Glassy ones have 0.15 to 0.4 of it, and some lie between.", "The hybrid's gaps of these glasses can miss those of real films by about 2 eV either way. Silica's is 9.9 eV against a measured 8.9 (Afanas'ev and Stesmans, 2000), and MgO's barriers on GaN are 2.3 eV for holes and 0.1 for electrons, against a measured 1.2 and 2.8 (Supardan and colleagues, 2019)."], "caution": "Some of these results are doubtful; see the notes after them.", "quench_ps": 13.8, "partly_crystallised": true, "strongest_bragg_peak_of_the_cations": 0.564, "barriers_ev": {"electrons": 2.037, "holes": -0.29}, "r2scan_gap_at_one_k_point_ev": 1.137, "largest_force_left_ev_angstrom": 0.328, "structure_from_learned_potential": {"lattice_angstrom": [[9.567, 5.524, 0.0], [-9.567, 5.524, 0.0], [0.0, 0.0, 49.746]], "sites_fractional": [["Ga", 0.0011, 0.5057, 0.564], ["Ga", 0.1669, 0.8298, 0.5554], ["Ga", 0.9936, 0.9912, 0.5656], ["Ga", 0.1605, 0.3296, 0.5662], ["Ga", 0.3354, 0.6707, 0.5648], ["Ga", 0.3311, 0.168, 0.5658], ["Ga", 0.5037, 0.4991, 0.568], ["Ga", 0.6687, 0.8318, 0.5623], ["Ga", 0.5014, 0.0011, 0.5554], ["Ga", 0.6692, 0.3346, 0.5661], ["Ga", 0.8322, 0.6617, 0.5549], ["Ga", 0.8295, 0.1585, 0.5654], ["N", 0.1696, 0.6655, 0.5494], ["N", 0.3324, 0.0006, 0.5508], ["N", 0.1612, 0.1615, 0.5525], ["N", 0.3344, 0.4996, 0.5536], ["N", 0.5014, 0.8338, 0.5499], ["N", 0.5003, 0.332, 0.5526], ["N", 0.6648, 0.6617, 0.5502], ["N", 0.8348, 0.9975, 0.5505], ["N", 0.6676, 0.1687, 0.5508], ["N", 0.8318, 0.4956, 0.5496], ["N", 0.0004, 0.8305, 0.5495], ["N", 0.9953, 0.3328, 0.5524], ["Ga", 0.167, 0.6637, 0.5103], ["Ga", 0.3337, 0.0027, 0.5099], ["Ga", 0.1658, 0.1667, 0.5128], ["Ga", 0.3335, 0.4988, 0.5132], ["Ga", 0.4997, 0.8311, 0.5105], ["Ga", 0.5006, 0.3341, 0.513], ["Ga", 0.6633, 0.665, 0.5107], ["Ga", 0.8341, 0.0006, 0.5117], ["Ga", 0.6701, 0.17, 0.5111], ["Ga", 0.8331, 0.4968, 0.5105], ["Ga", 0.9997, 0.8353, 0.5095], ["Ga", 0.9999, 0.3327, 0.5127], ["N", 0.0, 0.5, 0.4989], ["N", 0.1667, 0.8333, 0.4989], ["N", 0.0, 0.0, 0.4989], ["N", 0.1667, 0.3333, 0.4989], ["N", 0.3333, 0.6667, 0.4989], ["N", 0.3333, 0.1667, 0.4989], ["N", 0.5, 0.5, 0.4989], ["N", 0.6667, 0.8333, 0.4989], ["N", 0.5, 0.0, 0.4989], ["N", 0.6667, 0.3333, 0.4989], ["N", 0.8333, 0.6667, 0.4989], ["N", 0.8333, 0.1667, 0.4989], ["Ga", 0.0, 0.5, 0.4596], ["Ga", 0.1667, 0.8333, 0.4596], ["Ga", 0.0, 0.0, 0.4596], ["Ga", 0.1667, 0.3333, 0.4596], ["Ga", 0.3333, 0.6667, 0.4596], ["Ga", 0.3333, 0.1667, 0.4596], ["Ga", 0.5, 0.5, 0.4596], ["Ga", 0.6667, 0.8333, 0.4596], ["Ga", 0.5, 0.0, 0.4596], ["Ga", 0.6667, 0.3333, 0.4596], ["Ga", 0.8333, 0.6667, 0.4596], ["Ga", 0.8333, 0.1667, 0.4596], ["N", 0.1667, 0.6667, 0.4467], ["N", 0.3333, 1.0, 0.4467], ["N", 0.1667, 0.1667, 0.4467], ["N", 0.3333, 0.5, 0.4467], ["N", 0.5, 0.8333, 0.4467], ["N", 0.5, 0.3333, 0.4467], ["N", 0.6667, 0.6667, 0.4467], ["N", 0.8333, 1.0, 0.4467], ["N", 0.6667, 0.1667, 0.4467], ["N", 0.8333, 0.5, 0.4467], ["N", 0.0, 0.8333, 0.4467], ["N", 1.0, 0.3333, 0.4467], ["Ga", 0.1667, 0.6667, 0.4074], ["Ga", 0.3333, 1.0, 0.4074], ["Ga", 0.1667, 0.1667, 0.4074], ["Ga", 0.3333, 0.5, 0.4074], ["Ga", 0.5, 0.8333, 0.4074], ["Ga", 0.5, 0.3333, 0.4074], ["Ga", 0.6667, 0.6667, 0.4074], ["Ga", 0.8333, 1.0, 0.4074], ["Ga", 0.6667, 0.1667, 0.4074], ["Ga", 0.8333, 0.5, 0.4074], ["Ga", 0.0, 0.8333, 0.4074], ["Ga", 1.0, 0.3333, 0.4074], ["N", 0.0, 0.5, 0.3945], ["N", 0.1667, 0.8333, 0.3945], ["N", 0.0, 0.0, 0.3945], ["N", 0.1667, 0.3333, 0.3945], ["N", 0.3333, 0.6667, 0.3945], ["N", 0.3333, 0.1667, 0.3945], ["N", 0.5, 0.5, 0.3945], ["N", 0.6667, 0.8333, 0.3945], ["N", 0.5, 0.0, 0.3945], ["N", 0.6667, 0.3333, 0.3945], ["N", 0.8333, 0.6667, 0.3945], ["N", 0.8333, 0.1667, 0.3945], ["Ga", 0.0, 0.5, 0.3552], ["Ga", 0.1667, 0.8333, 0.3552], ["Ga", 0.0, 0.0, 0.3552], ["Ga", 0.1667, 0.3333, 0.3552], ["Ga", 0.3333, 0.6667, 0.3552], ["Ga", 0.3333, 0.1667, 0.3552], ["Ga", 0.5, 0.5, 0.3552], ["Ga", 0.6667, 0.8333, 0.3552], ["Ga", 0.5, 0.0, 0.3552], ["Ga", 0.6667, 0.3333, 0.3552], ["Ga", 0.8333, 0.6667, 0.3552], ["Ga", 0.8333, 0.1667, 0.3552], ["N", 0.1667, 0.6667, 0.3423], ["N", 0.3333, 1.0, 0.3423], ["N", 0.1667, 0.1667, 0.3423], ["N", 0.3333, 0.5, 0.3423], ["N", 0.5, 0.8333, 0.3423], ["N", 0.5, 0.3333, 0.3423], ["N", 0.6667, 0.6667, 0.3423], ["N", 0.8333, 1.0, 0.3423], ["N", 0.6667, 0.1667, 0.3423], ["N", 0.8333, 0.5, 0.3423], ["N", 0.0, 0.8333, 0.3423], ["N", 1.0, 0.3333, 0.3423], ["H", 0.3333, 1.0, 0.3218], ["H", 0.1667, 0.1667, 0.3218], ["H", 0.3333, 0.5, 0.3218], ["H", 0.5, 0.8333, 0.3218], ["H", 0.6667, 0.6667, 0.3218], ["H", 0.6667, 0.1667, 0.3218], ["H", 0.8333, 0.5, 0.3218], ["H", 0.0, 0.8333, 0.3218], ["H", 1.0, 0.3333, 0.3218], ["Ga", 0.9946, 0.4955, 0.9988], ["Ga", 0.1746, 0.8397, 0.0084], ["Ga", 0.0002, 0.0038, 0.0098], ["Ga", 0.1621, 0.3336, 0.0074], ["Ga", 0.3314, 0.6646, 0.9961], ["Ga", 0.3343, 0.1757, 0.9972], ["Ga", 0.5066, 0.5049, 0.9999], ["Ga", 0.6675, 0.8333, 0.0016], ["Ga", 0.5038, 0.9991, 0.9986], ["Ga", 0.6666, 0.3314, 0.9972], ["Ga", 0.8426, 0.673, 0.9992], ["Ga", 0.8477, 0.1634, 0.9979], ["N", 0.166, 0.6667, 0.0117], ["N", 0.339, 0.0103, 0.0124], ["N", 0.1691, 0.1695, 0.0142], ["N", 0.3332, 0.5004, 0.0121], ["N", 0.495, 0.8278, 0.0124], ["N", 0.5016, 0.3345, 0.0121], ["N", 0.6744, 0.6694, 0.0131], ["N", 0.8329, 0.9989, 0.0156], ["N", 0.6756, 0.1663, 0.0105], ["N", 0.8316, 0.5007, 0.012], ["N", 0.0058, 0.8383, 0.0147], ["N", 0.9984, 0.3358, 0.0145], ["Ga", 0.1668, 0.6635, 0.0524], ["Ga", 0.3375, 0.0044, 0.0527], ["Ga", 0.1699, 0.1681, 0.0543], ["Ga", 0.336, 0.5027, 0.0525], ["Ga", 0.4986, 0.8326, 0.0517], ["Ga", 0.5015, 0.334, 0.0514], ["Ga", 0.6679, 0.667, 0.0522], ["Ga", 0.8303, 0.0003, 0.0542], ["Ga", 0.6684, 0.1675, 0.0507], ["Ga", 0.832, 0.4991, 0.0514], ["Ga", 0.9984, 0.831, 0.0546], ["Ga", 0.9973, 0.3332, 0.0534], ["N", 0.0, 0.5, 0.0651], ["N", 0.1667, 0.8333, 0.0651], ["N", 0.0, 0.0, 0.0651], ["N", 0.1667, 0.3333, 0.0651], ["N", 0.3333, 0.6667, 0.0651], ["N", 0.3333, 0.1667, 0.0651], ["N", 0.5, 0.5, 0.0651], ["N", 0.6667, 0.8333, 0.0651], ["N", 0.5, 0.0, 0.0651], ["N", 0.6667, 0.3333, 0.0651], ["N", 0.8333, 0.6667, 0.0651], ["N", 0.8333, 0.1667, 0.0651], ["Ga", 0.0, 0.5, 0.1044], ["Ga", 0.1667, 0.8333, 0.1044], ["Ga", 0.0, 0.0, 0.1044], ["Ga", 0.1667, 0.3333, 0.1044], ["Ga", 0.3333, 0.6667, 0.1044], ["Ga", 0.3333, 0.1667, 0.1044], ["Ga", 0.5, 0.5, 0.1044], ["Ga", 0.6667, 0.8333, 0.1044], ["Ga", 0.5, 0.0, 0.1044], ["Ga", 0.6667, 0.3333, 0.1044], ["Ga", 0.8333, 0.6667, 0.1044], ["Ga", 0.8333, 0.1667, 0.1044], ["N", 0.1667, 0.6667, 0.1173], ["N", 0.3333, 1.0, 0.1173], ["N", 0.1667, 0.1667, 0.1173], ["N", 0.3333, 0.5, 0.1173], ["N", 0.5, 0.8333, 0.1173], ["N", 0.5, 0.3333, 0.1173], ["N", 0.6667, 0.6667, 0.1173], ["N", 0.8333, 1.0, 0.1173], ["N", 0.6667, 0.1667, 0.1173], ["N", 0.8333, 0.5, 0.1173], ["N", 0.0, 0.8333, 0.1173], ["N", 1.0, 0.3333, 0.1173], ["Ga", 0.1667, 0.6667, 0.1566], ["Ga", 0.3333, 1.0, 0.1566], ["Ga", 0.1667, 0.1667, 0.1566], ["Ga", 0.3333, 0.5, 0.1566], ["Ga", 0.5, 0.8333, 0.1566], ["Ga", 0.5, 0.3333, 0.1566], ["Ga", 0.6667, 0.6667, 0.1566], ["Ga", 0.8333, 1.0, 0.1566], ["Ga", 0.6667, 0.1667, 0.1566], ["Ga", 0.8333, 0.5, 0.1566], ["Ga", 0.0, 0.8333, 0.1566], ["Ga", 1.0, 0.3333, 0.1566], ["N", 0.0, 0.5, 0.1695], ["N", 0.1667, 0.8333, 0.1695], ["N", 0.0, 0.0, 0.1695], ["N", 0.1667, 0.3333, 0.1695], ["N", 0.3333, 0.6667, 0.1695], ["N", 0.3333, 0.1667, 0.1695], ["N", 0.5, 0.5, 0.1695], ["N", 0.6667, 0.8333, 0.1695], ["N", 0.5, 0.0, 0.1695], ["N", 0.6667, 0.3333, 0.1695], ["N", 0.8333, 0.6667, 0.1695], ["N", 0.8333, 0.1667, 0.1695], ["Ga", 0.0, 0.5, 0.2088], ["Ga", 0.1667, 0.8333, 0.2088], ["Ga", 0.0, 0.0, 0.2088], ["Ga", 0.1667, 0.3333, 0.2088], ["Ga", 0.3333, 0.6667, 0.2088], ["Ga", 0.3333, 0.1667, 0.2088], ["Ga", 0.5, 0.5, 0.2088], ["Ga", 0.6667, 0.8333, 0.2088], ["Ga", 0.5, 0.0, 0.2088], ["Ga", 0.6667, 0.3333, 0.2088], ["Ga", 0.8333, 0.6667, 0.2088], ["Ga", 0.8333, 0.1667, 0.2088], ["N", 0.1667, 0.6667, 0.2217], ["N", 0.3333, 1.0, 0.2217], ["N", 0.1667, 0.1667, 0.2217], ["N", 0.3333, 0.5, 0.2217], ["N", 0.5, 0.8333, 0.2217], ["N", 0.5, 0.3333, 0.2217], ["N", 0.6667, 0.6667, 0.2217], ["N", 0.8333, 1.0, 0.2217], ["N", 0.6667, 0.1667, 0.2217], ["N", 0.8333, 0.5, 0.2217], ["N", 0.0, 0.8333, 0.2217], ["N", 1.0, 0.3333, 0.2217], ["H", 0.3333, 1.0, 0.2422], ["H", 0.1667, 0.1667, 0.2422], ["H", 0.3333, 0.5, 0.2422], ["H", 0.5, 0.8333, 0.2422], ["H", 0.6667, 0.6667, 0.2422], ["H", 0.6667, 0.1667, 0.2422], ["H", 0.8333, 0.5, 0.2422], ["H", 0.0, 0.8333, 0.2422], ["H", 1.0, 0.3333, 0.2422], ["O", 0.9194, 0.7329, 0.7308], ["O", 0.7433, 0.2561, 0.8368], ["Pr", 0.1306, 0.102, 0.6307], ["O", 0.7199, 0.5834, 0.8574], ["Pr", 0.5669, 0.947, 0.7501], ["O", 0.4421, 0.3301, 0.7336], ["Sr", 0.5317, 0.7029, 0.8114], ["O", 0.1789, 0.2112, 0.7675], ["O", 0.724, 0.8736, 0.6532], ["O", 0.6096, 0.0223, 0.9144], ["O", 0.6062, 0.2602, 0.8938], ["Pr", 0.6677, 0.2943, 0.7138], ["O", 0.3381, 0.7099, 0.6003], ["O", 0.9124, 0.3088, 0.8928], ["Pr", 0.0571, 0.4627, 0.8095], ["Pr", 0.3264, 0.0981, 0.755], ["O", 0.8696, 0.2441, 0.785], ["Pr", 0.8293, 0.446, 0.8725], ["O", 0.7017, 0.3494, 0.602], ["Pr", 0.3215, 0.5087, 0.6267], ["O", 0.0583, 0.2606, 0.8288], ["O", 0.512, 0.6926, 0.8622], ["Pr", 0.0807, 0.4801, 0.691], ["O", 0.5819, 0.1749, 0.7528], ["O", 0.102, 0.8245, 0.7871], ["O", 0.6126, 0.057, 0.7048], ["Pr", 0.3663, 0.4737, 0.7549], ["O", 0.3231, 0.1453, 0.6018], ["O", 0.3614, 0.9166, 0.8594], ["Pr", 0.5323, 0.8206, 0.937], ["O", 0.1525, 0.4994, 0.7656], ["Pr", 0.6135, 0.081, 0.8706], ["Pr", 0.4651, 0.4577, 0.8728], ["Pr", 0.0445, 0.2271, 0.8764], ["O", 0.4067, 0.1487, 0.8003], ["O", 0.9887, 0.4819, 0.9627], ["Pr", 0.6772, 0.2854, 0.7952], ["O", 0.5621, 0.7118, 0.7563], ["Pr", 0.4565, 0.1342, 0.9332], ["Pr", 0.1953, 0.9932, 0.8787], ["O", 0.8287, 0.0099, 0.7349], ["Pr", 0.6943, 0.5475, 0.9359], ["O", 0.011, 0.8802, 0.8523], ["O", 0.2787, 0.2286, 0.8616], ["Pr", 0.9298, 0.7141, 0.8192], ["O", 0.0131, 0.0294, 0.8997], ["O", 0.9057, 0.3795, 0.7238], ["Pr", 0.033, 0.8441, 0.6895], ["Pr", 0.3038, 0.4094, 0.9402], ["Pr", 0.2863, 0.6781, 0.8648], ["O", 0.8991, 0.7179, 0.9636], ["O", 0.3122, 0.6439, 0.9592], ["Pr", 0.1577, 0.7297, 0.6308], ["O", 0.3076, 0.1955, 0.9616], ["O", 0.9702, 0.9268, 0.6004], ["O", 0.4103, 0.4536, 0.8008], ["Pr", 0.0007, 0.2594, 0.7484], ["O", 0.7087, 0.7545, 0.917], ["O", 0.2934, 0.6587, 0.821], ["Pr", 0.8269, 0.0634, 0.8145], ["O", 0.2348, 0.9082, 0.919], ["O", 0.0373, 0.0702, 0.6757], ["O", 0.9332, 0.7017, 0.6502], ["O", 0.2667, 0.4618, 0.8957], ["Pr", 0.2566, 0.235, 0.8135], ["O", 0.1255, 0.5112, 0.6452], ["Pr", 0.0839, 0.6888, 0.9398], ["O", 0.8786, 0.5143, 0.7922], ["O", 0.1414, 0.7099, 0.7014], ["O", 0.8796, 0.2725, 0.6686], ["Pr", 0.8993, 0.338, 0.6238], ["Pr", 0.2902, 0.2463, 0.6946], ["Sr", 0.916, 0.9501, 0.9435], ["O", 0.9027, 0.5841, 0.9127], ["O", 0.0398, 0.5872, 0.8477], ["Pr", 0.5707, 0.9172, 0.6247], ["O", 0.4706, 0.402, 0.9162], ["Pr", 0.7856, 0.8181, 0.8742], ["O", 0.934, 0.1667, 0.9659], ["Sr", 0.3404, 0.8992, 0.8081], ["O", 0.8015, 0.8325, 0.8029], ["O", 0.4762, 0.981, 0.9628], ["Sr", 0.8247, 0.2691, 0.9371], ["Pr", 0.094, 0.685, 0.7506], ["O", 0.0074, 0.5569, 0.5986], ["O", 0.5095, 0.5362, 0.9639], ["O", 0.5214, 0.5038, 0.6048], ["Pr", 0.7797, 0.7407, 0.6257], ["O", 0.6976, 0.8747, 0.9665], ["O", 0.1997, 0.3847, 0.7141], ["Pr", 0.3983, 0.9788, 0.6794], ["O", 0.3165, 0.3201, 0.6493], ["O", 0.5945, 0.9642, 0.7979], ["Pr", 0.5113, 0.2774, 0.6318], ["O", 0.3372, 0.8765, 0.7548], ["O", 0.6545, 0.8034, 0.5977], ["Pr", 0.8045, 0.8108, 0.756], ["O", 0.7978, 0.0256, 0.8594], ["O", 0.6513, 0.3246, 0.9602], ["O", 0.3761, 0.7955, 0.6528], ["O", 0.5456, 0.093, 0.6405], ["O", 0.2425, 0.0256, 0.7109], ["O", 0.5015, 0.246, 0.6803], ["Pr", 0.8173, 0.0562, 0.6853], ["O", 0.7996, 0.1284, 0.6011], ["O", 0.2091, 0.9556, 0.6517], ["O", 0.1433, 0.3223, 0.6031]]}, "structure_after_r2scan": {"lattice_angstrom": [[9.567, 5.524, 0.0], [-9.567, 5.524, 0.0], [0.0, 0.0, 49.746]], "sites_fractional": [["Ga", 0.0008, 0.5077, 0.5646], ["Ga", 0.1665, 0.8296, 0.5572], ["Ga", 0.9918, 0.9916, 0.5659], ["Ga", 0.1603, 0.331, 0.5661], ["Ga", 0.3353, 0.673, 0.5654], ["Ga", 0.3288, 0.1692, 0.5657], ["Ga", 0.5035, 0.5021, 0.5689], ["Ga", 0.6682, 0.8346, 0.5629], ["Ga", 0.5012, 0.0019, 0.5569], ["Ga", 0.6669, 0.3359, 0.5666], ["Ga", 0.834, 0.6628, 0.5572], ["Ga", 0.8312, 0.1617, 0.5663], ["N", 0.1693, 0.6663, 0.5494], ["N", 0.3319, 0.0012, 0.551], ["N", 0.1591, 0.162, 0.5522], ["N", 0.3348, 0.5019, 0.5536], ["N", 0.5003, 0.8349, 0.5498], ["N", 0.4987, 0.3341, 0.5527], ["N", 0.6668, 0.6641, 0.5509], ["N", 0.8341, 0.9999, 0.5506], ["N", 0.6671, 0.1698, 0.5513], ["N", 0.8305, 0.4961, 0.5497], ["N", 0.001, 0.8318, 0.5498], ["N", 0.9958, 0.3355, 0.5523], ["Ga", 0.167, 0.6643, 0.5108], ["Ga", 0.3335, 0.0023, 0.5106], ["Ga", 0.1652, 0.1666, 0.513], ["Ga", 0.3337, 0.4994, 0.5137], ["Ga", 0.4996, 0.8316, 0.5109], ["Ga", 0.5005, 0.3346, 0.5134], ["Ga", 0.664, 0.6651, 0.5116], ["Ga", 0.8341, 0.001, 0.5121], ["Ga", 0.6698, 0.1699, 0.5118], ["Ga", 0.8328, 0.4975, 0.5111], ["Ga", 0.9997, 0.8349, 0.5103], ["Ga", 0.9998, 0.3332, 0.5131], ["N", 0.0, 0.5, 0.4989], ["N", 0.1667, 0.8333, 0.4989], ["N", 0.0, 0.0, 0.4989], ["N", 0.1667, 0.3333, 0.4989], ["N", 0.3333, 0.6667, 0.4989], ["N", 0.3333, 0.1667, 0.4989], ["N", 0.5, 0.5, 0.4989], ["N", 0.6667, 0.8333, 0.4989], ["N", 0.5, 0.0, 0.4989], ["N", 0.6667, 0.3333, 0.4989], ["N", 0.8333, 0.6667, 0.4989], ["N", 0.8333, 0.1667, 0.4989], ["Ga", 0.0, 0.5, 0.4596], ["Ga", 0.1667, 0.8333, 0.4596], ["Ga", 0.0, 0.0, 0.4596], ["Ga", 0.1667, 0.3333, 0.4596], ["Ga", 0.3333, 0.6667, 0.4596], ["Ga", 0.3333, 0.1667, 0.4596], ["Ga", 0.5, 0.5, 0.4596], ["Ga", 0.6667, 0.8333, 0.4596], ["Ga", 0.5, 0.0, 0.4596], ["Ga", 0.6667, 0.3333, 0.4596], ["Ga", 0.8333, 0.6667, 0.4596], ["Ga", 0.8333, 0.1667, 0.4596], ["N", 0.1667, 0.6667, 0.4467], ["N", 0.3333, 1.0, 0.4467], ["N", 0.1667, 0.1667, 0.4467], ["N", 0.3333, 0.5, 0.4467], ["N", 0.5, 0.8333, 0.4467], ["N", 0.5, 0.3333, 0.4467], ["N", 0.6667, 0.6667, 0.4467], ["N", 0.8333, 1.0, 0.4467], ["N", 0.6667, 0.1667, 0.4467], ["N", 0.8333, 0.5, 0.4467], ["N", 0.0, 0.8333, 0.4467], ["N", 1.0, 0.3333, 0.4467], ["Ga", 0.1667, 0.6667, 0.4074], ["Ga", 0.3333, 1.0, 0.4074], ["Ga", 0.1667, 0.1667, 0.4074], ["Ga", 0.3333, 0.5, 0.4074], ["Ga", 0.5, 0.8333, 0.4074], ["Ga", 0.5, 0.3333, 0.4074], ["Ga", 0.6667, 0.6667, 0.4074], ["Ga", 0.8333, 1.0, 0.4074], ["Ga", 0.6667, 0.1667, 0.4074], ["Ga", 0.8333, 0.5, 0.4074], ["Ga", 0.0, 0.8333, 0.4074], ["Ga", 1.0, 0.3333, 0.4074], ["N", 0.0, 0.5, 0.3945], ["N", 0.1667, 0.8333, 0.3945], ["N", 0.0, 0.0, 0.3945], ["N", 0.1667, 0.3333, 0.3945], ["N", 0.3333, 0.6667, 0.3945], ["N", 0.3333, 0.1667, 0.3945], ["N", 0.5, 0.5, 0.3945], ["N", 0.6667, 0.8333, 0.3945], ["N", 0.5, 0.0, 0.3945], ["N", 0.6667, 0.3333, 0.3945], ["N", 0.8333, 0.6667, 0.3945], ["N", 0.8333, 0.1667, 0.3945], ["Ga", 0.0, 0.5, 0.3552], ["Ga", 0.1667, 0.8333, 0.3552], ["Ga", 0.0, 0.0, 0.3552], ["Ga", 0.1667, 0.3333, 0.3552], ["Ga", 0.3333, 0.6667, 0.3552], ["Ga", 0.3333, 0.1667, 0.3552], ["Ga", 0.5, 0.5, 0.3552], ["Ga", 0.6667, 0.8333, 0.3552], ["Ga", 0.5, 0.0, 0.3552], ["Ga", 0.6667, 0.3333, 0.3552], ["Ga", 0.8333, 0.6667, 0.3552], ["Ga", 0.8333, 0.1667, 0.3552], ["N", 0.1667, 0.6667, 0.3423], ["N", 0.3333, 1.0, 0.3423], ["N", 0.1667, 0.1667, 0.3423], ["N", 0.3333, 0.5, 0.3423], ["N", 0.5, 0.8333, 0.3423], ["N", 0.5, 0.3333, 0.3423], ["N", 0.6667, 0.6667, 0.3423], ["N", 0.8333, 1.0, 0.3423], ["N", 0.6667, 0.1667, 0.3423], ["N", 0.8333, 0.5, 0.3423], ["N", 0.0, 0.8333, 0.3423], ["N", 1.0, 0.3333, 0.3423], ["H", 0.3333, 1.0, 0.3218], ["H", 0.1667, 0.1667, 0.3218], ["H", 0.3333, 0.5, 0.3218], ["H", 0.5, 0.8333, 0.3218], ["H", 0.6667, 0.6667, 0.3218], ["H", 0.6667, 0.1667, 0.3218], ["H", 0.8333, 0.5, 0.3218], ["H", 0.0, 0.8333, 0.3218], ["H", 1.0, 0.3333, 0.3218], ["Ga", 0.9937, 0.4945, 0.999], ["Ga", 0.1736, 0.8432, 0.0069], ["Ga", 0.003, 0.0157, 0.0052], ["Ga", 0.1446, 0.317, 0.0016], ["Ga", 0.3279, 0.6621, 0.9956], ["Ga", 0.3335, 0.178, 0.9984], ["Ga", 0.5045, 0.5066, 0.998], ["Ga", 0.6726, 0.8407, 0.001], ["Ga", 0.4992, 0.9974, 0.9987], ["Ga", 0.6647, 0.3337, 0.9966], ["Ga", 0.8399, 0.672, 0.9976], ["Ga", 0.8478, 0.1643, 0.0001], ["N", 0.165, 0.6694, 0.0115], ["N", 0.3383, 0.0117, 0.0132], ["N", 0.1721, 0.1708, 0.0157], ["N", 0.3243, 0.4928, 0.0102], ["N", 0.4955, 0.8268, 0.012], ["N", 0.503, 0.3388, 0.0121], ["N", 0.6736, 0.6723, 0.012], ["N", 0.8343, 0.0008, 0.0165], ["N", 0.6733, 0.1662, 0.01], ["N", 0.8308, 0.5022, 0.0117], ["N", 0.0035, 0.8429, 0.0125], ["N", 0.9958, 0.338, 0.0156], ["Ga", 0.1669, 0.6645, 0.0518], ["Ga", 0.3366, 0.0044, 0.0526], ["Ga", 0.169, 0.1683, 0.0538], ["Ga", 0.3322, 0.4989, 0.0505], ["Ga", 0.4987, 0.8317, 0.0512], ["Ga", 0.5013, 0.3349, 0.0511], ["Ga", 0.6674, 0.667, 0.0513], ["Ga", 0.8322, 0.0001, 0.0543], ["Ga", 0.6685, 0.1675, 0.0505], ["Ga", 0.8321, 0.4995, 0.0509], ["Ga", 0.9981, 0.8332, 0.0528], ["Ga", 0.9993, 0.3338, 0.0533], ["N", 0.0, 0.5, 0.0651], ["N", 0.1667, 0.8333, 0.0651], ["N", 0.0, 0.0, 0.0651], ["N", 0.1667, 0.3333, 0.0651], ["N", 0.3333, 0.6667, 0.0651], ["N", 0.3333, 0.1667, 0.0651], ["N", 0.5, 0.5, 0.0651], ["N", 0.6667, 0.8333, 0.0651], ["N", 0.5, 0.0, 0.0651], ["N", 0.6667, 0.3333, 0.0651], ["N", 0.8333, 0.6667, 0.0651], ["N", 0.8333, 0.1667, 0.0651], ["Ga", 0.0, 0.5, 0.1044], ["Ga", 0.1667, 0.8333, 0.1044], ["Ga", 0.0, 0.0, 0.1044], ["Ga", 0.1667, 0.3333, 0.1044], ["Ga", 0.3333, 0.6667, 0.1044], ["Ga", 0.3333, 0.1667, 0.1044], ["Ga", 0.5, 0.5, 0.1044], ["Ga", 0.6667, 0.8333, 0.1044], ["Ga", 0.5, 0.0, 0.1044], ["Ga", 0.6667, 0.3333, 0.1044], ["Ga", 0.8333, 0.6667, 0.1044], ["Ga", 0.8333, 0.1667, 0.1044], ["N", 0.1667, 0.6667, 0.1173], ["N", 0.3333, 1.0, 0.1173], ["N", 0.1667, 0.1667, 0.1173], ["N", 0.3333, 0.5, 0.1173], ["N", 0.5, 0.8333, 0.1173], ["N", 0.5, 0.3333, 0.1173], ["N", 0.6667, 0.6667, 0.1173], ["N", 0.8333, 1.0, 0.1173], ["N", 0.6667, 0.1667, 0.1173], ["N", 0.8333, 0.5, 0.1173], ["N", 0.0, 0.8333, 0.1173], ["N", 1.0, 0.3333, 0.1173], ["Ga", 0.1667, 0.6667, 0.1566], ["Ga", 0.3333, 1.0, 0.1566], ["Ga", 0.1667, 0.1667, 0.1566], ["Ga", 0.3333, 0.5, 0.1566], ["Ga", 0.5, 0.8333, 0.1566], ["Ga", 0.5, 0.3333, 0.1566], ["Ga", 0.6667, 0.6667, 0.1566], ["Ga", 0.8333, 1.0, 0.1566], ["Ga", 0.6667, 0.1667, 0.1566], ["Ga", 0.8333, 0.5, 0.1566], ["Ga", 0.0, 0.8333, 0.1566], ["Ga", 1.0, 0.3333, 0.1566], ["N", 0.0, 0.5, 0.1695], ["N", 0.1667, 0.8333, 0.1695], ["N", 0.0, 0.0, 0.1695], ["N", 0.1667, 0.3333, 0.1695], ["N", 0.3333, 0.6667, 0.1695], ["N", 0.3333, 0.1667, 0.1695], ["N", 0.5, 0.5, 0.1695], ["N", 0.6667, 0.8333, 0.1695], ["N", 0.5, 0.0, 0.1695], ["N", 0.6667, 0.3333, 0.1695], ["N", 0.8333, 0.6667, 0.1695], ["N", 0.8333, 0.1667, 0.1695], ["Ga", 0.0, 0.5, 0.2088], ["Ga", 0.1667, 0.8333, 0.2088], ["Ga", 0.0, 0.0, 0.2088], ["Ga", 0.1667, 0.3333, 0.2088], ["Ga", 0.3333, 0.6667, 0.2088], ["Ga", 0.3333, 0.1667, 0.2088], ["Ga", 0.5, 0.5, 0.2088], ["Ga", 0.6667, 0.8333, 0.2088], ["Ga", 0.5, 0.0, 0.2088], ["Ga", 0.6667, 0.3333, 0.2088], ["Ga", 0.8333, 0.6667, 0.2088], ["Ga", 0.8333, 0.1667, 0.2088], ["N", 0.1667, 0.6667, 0.2217], ["N", 0.3333, 1.0, 0.2217], ["N", 0.1667, 0.1667, 0.2217], ["N", 0.3333, 0.5, 0.2217], ["N", 0.5, 0.8333, 0.2217], ["N", 0.5, 0.3333, 0.2217], ["N", 0.6667, 0.6667, 0.2217], ["N", 0.8333, 1.0, 0.2217], ["N", 0.6667, 0.1667, 0.2217], ["N", 0.8333, 0.5, 0.2217], ["N", 0.0, 0.8333, 0.2217], ["N", 1.0, 0.3333, 0.2217], ["H", 0.3333, 1.0, 0.2422], ["H", 0.1667, 0.1667, 0.2422], ["H", 0.3333, 0.5, 0.2422], ["H", 0.5, 0.8333, 0.2422], ["H", 0.6667, 0.6667, 0.2422], ["H", 0.6667, 0.1667, 0.2422], ["H", 0.8333, 0.5, 0.2422], ["H", 0.0, 0.8333, 0.2422], ["H", 1.0, 0.3333, 0.2422], ["O", 0.9264, 0.7571, 0.7314], ["O", 0.7148, 0.238, 0.8369], ["Pr", 0.1211, 0.1036, 0.6306], ["O", 0.6874, 0.5585, 0.8715], ["Pr", 0.5634, 0.9634, 0.7486], ["O", 0.4358, 0.3468, 0.7311], ["Sr", 0.5205, 0.7191, 0.8108], ["O", 0.1782, 0.2304, 0.7656], ["O", 0.7102, 0.8702, 0.6546], ["O", 0.5793, 0.0089, 0.9168], ["O", 0.6097, 0.2673, 0.8994], ["Pr", 0.6633, 0.295, 0.7109], ["O", 0.3324, 0.7147, 0.6005], ["O", 0.8606, 0.2618, 0.8883], ["Pr", 0.0545, 0.4768, 0.8097], ["Pr", 0.3329, 0.1234, 0.7533], ["O", 0.8661, 0.2658, 0.7845], ["Pr", 0.8198, 0.4381, 0.8691], ["O", 0.6921, 0.3538, 0.6024], ["Pr", 0.3067, 0.5067, 0.6274], ["O", 0.0498, 0.2679, 0.8275], ["O", 0.4953, 0.6725, 0.8612], ["Pr", 0.0711, 0.4895, 0.6907], ["O", 0.5782, 0.1912, 0.7512], ["O", 0.1115, 0.8297, 0.7873], ["O", 0.6021, 0.0598, 0.7028], ["Pr", 0.3608, 0.4912, 0.7524], ["O", 0.3133, 0.1442, 0.6012], ["O", 0.3507, 0.9231, 0.8611], ["Pr", 0.5378, 0.8204, 0.9397], ["O", 0.1503, 0.5223, 0.7632], ["Pr", 0.6075, 0.0796, 0.873], ["Pr", 0.4414, 0.4418, 0.8736], ["Pr", 0.0457, 0.2445, 0.8753], ["O", 0.4022, 0.1682, 0.7989], ["O", 0.9937, 0.4674, 0.9633], ["Pr", 0.6659, 0.2875, 0.7954], ["O", 0.5541, 0.7305, 0.7527], ["Pr", 0.4413, 0.1267, 0.9336], ["Pr", 0.173, 0.9876, 0.8779], ["O", 0.8262, 0.0332, 0.732], ["Pr", 0.6797, 0.5268, 0.9292], ["O", 0.9788, 0.834, 0.8553], ["O", 0.261, 0.2182, 0.8587], ["Pr", 0.9255, 0.7438, 0.8137], ["O", 0.9977, 0.0351, 0.8969], ["O", 0.9006, 0.396, 0.7229], ["Pr", 0.0241, 0.8563, 0.6892], ["Pr", 0.297, 0.4054, 0.9417], ["Pr", 0.2846, 0.6831, 0.8647], ["O", 0.8921, 0.7027, 0.9618], ["O", 0.3124, 0.6441, 0.9586], ["Pr", 0.1437, 0.7291, 0.6335], ["O", 0.3025, 0.1974, 0.9631], ["O", 0.9605, 0.924, 0.6004], ["O", 0.4062, 0.4766, 0.798], ["Pr", 0.9974, 0.2794, 0.7482], ["O", 0.7064, 0.7573, 0.9191], ["O", 0.2883, 0.6801, 0.8199], ["Pr", 0.8132, 0.0787, 0.8148], ["O", 0.1964, 0.9135, 0.921], ["O", 0.0272, 0.0761, 0.6743], ["O", 0.9244, 0.7057, 0.6504], ["O", 0.2412, 0.4445, 0.8972], ["Pr", 0.2556, 0.2588, 0.8109], ["O", 0.1085, 0.5042, 0.6444], ["Pr", 0.0706, 0.676, 0.9395], ["O", 0.8525, 0.5142, 0.805], ["O", 0.1421, 0.7286, 0.6969], ["O", 0.8583, 0.2836, 0.6694], ["Pr", 0.8825, 0.3441, 0.6249], ["Pr", 0.2808, 0.2543, 0.6939], ["Sr", 0.9258, 0.9382, 0.9406], ["O", 0.8917, 0.537, 0.9139], ["O", 0.0504, 0.5445, 0.8541], ["Pr", 0.5488, 0.9027, 0.6274], ["O", 0.4461, 0.3779, 0.9165], ["Pr", 0.7631, 0.8049, 0.8748], ["O", 0.002, 0.18, 0.9754], ["Sr", 0.3444, 0.9227, 0.8097], ["O", 0.8041, 0.8578, 0.7985], ["O", 0.4499, 0.9662, 0.9641], ["Sr", 0.81, 0.2855, 0.9325], ["Pr", 0.1129, 0.7131, 0.7477], ["O", 0.0, 0.568, 0.5982], ["O", 0.5166, 0.5439, 0.9622], ["O", 0.5197, 0.5113, 0.6056], ["Pr", 0.7671, 0.7439, 0.6265], ["O", 0.7223, 0.9187, 0.9676], ["O", 0.1901, 0.3957, 0.7123], ["Pr", 0.3809, 0.9775, 0.6806], ["O", 0.3081, 0.3218, 0.6485], ["O", 0.587, 0.9834, 0.7955], ["Pr", 0.4944, 0.2713, 0.6318], ["O", 0.336, 0.8998, 0.7493], ["O", 0.6444, 0.8097, 0.5978], ["Pr", 0.7943, 0.832, 0.7525], ["O", 0.7451, 0.987, 0.856], ["O", 0.6418, 0.3236, 0.9601], ["O", 0.3598, 0.7814, 0.6545], ["O", 0.5283, 0.0855, 0.6389], ["O", 0.2329, 0.0353, 0.7093], ["O", 0.4891, 0.2463, 0.6784], ["Pr", 0.8087, 0.0654, 0.6846], ["O", 0.8083, 0.1402, 0.6019], ["O", 0.2002, 0.9601, 0.6504], ["O", 0.1427, 0.3223, 0.6024]]}, "definitions": "The barrier for holes is the channel's valence edge less the insulator's, and that for electrons is the insulator's conduction edge less the channel's. By our own rule, the glass's valence edge passes over one filled level for every 20 anions, which in oxides usually puts it 0.2 to 0.7 eV under the highest, and with nitrogen can put it further. Its conduction edge passes over up to as many empty levels that are spread over fewer than ten atoms.", "notes_on_the_results": {"caveats": ["Half or more of this design's stacks partly crystallised, so its mean barriers aren't those of a wholly amorphous insulator."]}, "run_times": ["r²SCAN and HSE06 on the channel's crystal in our DFT code (4 atoms): 11 s on 16 vCPUs (Intel Xeon).", "melt, quench and vibrations of the glass with PET-MAD, 6 runs (93 atoms): 1,177 to 1,280 s each on 4 vCPUs (Intel Xeon).", "r²SCAN relaxation of the glass in our DFT code, 6 runs (93 atoms): 318 to 1,012 s each on 16 vCPUs (AMD EPYC, Intel Xeon).", "levels of the glass in our DFT code, once with HSE06 and twice with dielectric-dependent PBE0, 6 runs (93 atoms): 207 to 689 s each on 16 vCPUs (AMD EPYC, Intel Xeon).", "melt and quench of the insulator on the channel with PET-MAD, 10 runs (275 atoms): 645 to 2,006 s each on 16 vCPUs (AMD EPYC, Intel Xeon).", "r²SCAN relaxation of the stack in our DFT code, 10 runs (365 atoms): 609 to 1,443 s each on 16 vCPUs (AMD EPYC, Intel Xeon)."]}